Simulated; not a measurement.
{"formula": "Tl2TiS4", "space_group": "Pbca", "property": "Bader charges", "method": {"name": "r²SCAN+rVV10, with Bader's analysis of the density", "program": "our DFT code", "known_error": "In our tests on over 100 crystals, our DFT code's and VASP's mean charges of an element differed by 0.01 e in the median, and by about 0.3 e at most, in perchlorates, where our DFT code's match a calculation with all the electrons."}, "notes": ["Sites are numbered by element in the order of the structure's list, and are given only where an element's atoms differ by 0.05 e or more.", "A Bader charge is not an oxidation state: in a salt it's usually smaller, and in an alloy it also counts how the atoms share the space.", "Our own script averages the atoms' charges, and gives any maximum of the density on a bond between two like atoms of a non-metal or metalloid to those atoms.", "The values leave out spin–orbit coupling.", "The remaining notes are on the crystal's structure and ground state.", "The gap in r²SCAN+rVV10 is typically 20 to 30% too narrow, by our tests."], "values": {"mean_charges_e": {"Tl": 0.66, "Ti": 1.83, "S": -0.79}, "charges_of_unlike_sites_e": {"S1": -0.55, "S2": -0.56, "S3": -1.04, "S4": -1.0}, "mean_basin_volumes_Å3": {"Tl": 27.9, "Ti": 9.1, "S": 25.5}}, "structure": {"cell": {"a": 6.404, "b": 21.971, "c": 9.49}, "sites": [["Tl", "8c", 0.0649, 0.196, 0.07], ["Tl", "8c", 0.1746, 0.5401, 0.3547], ["Ti", "8c", 0.0274, 0.1294, 0.677], ["S", "8c", 0.0554, 0.1622, 0.427], ["S", "8c", 0.1161, 0.5833, 0.0342], ["S", "8c", 0.1586, 0.5638, 0.6734], ["S", "8c", 0.2366, 0.7026, 0.7765]], "relaxed_in": "r²SCAN+rVV10", "starting_structure": "a calculated one from the Materials Project"}, "ground_state": {"method": "r²SCAN+rVV10", "program": "our DFT code", "energy_above_hull_meV_per_atom": 0, "magnetic_order": "none"}, "run_times": {"this_property": ["Our DFT code, r²SCAN+rVV10 single point with Bader charges (56 atoms, 32 k-points): 1.9 min on 16 vCPUs (Intel Xeon)."]}}